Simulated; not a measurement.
{"formula": "MnCuZnGa", "space_group": "F-43m", "property": "magnetic ground state among collinear orders", "method": {"name": "r²SCAN", "program": "dft", "known_error": "On metals of V to Ni other than oxides and halides in our tests, it told rightly whether a magnet has a net moment or is an antiferromagnet in 82 of 96, made strong magnets' net moments 14% too large on average, and gave moments to 13 of 22 that have no magnetic order. Its competing phases and elements may have used any of our builds. Put on one zero, their energies agreed within 0.13 meV per atom in nine of ten, but about one magnetic run in fifty ended in another state."}, "notes": ["The moments are spins alone, and a site's is that within a sphere whose radius is about 0.4 of its atom's shortest bond.", "Moments that are too large can reverse the polarisation's sign, as they do in iron.", "In our tests r²SCAN made most magnetic metals' net moments too large, a few by over half. A weak moment can be several times too large, and even a large one may not be real."], "caution": "Some of these results are doubtful; see the notes after them.", "values": {"magnetic_order": "ferromagnetic", "kind_of_order_is_decided_in_this_method": true, "net_moment_μB_per_formula_unit": 3.65, "magnetisation_T": 0.79, "site_moments_μB": {"Mn": 3.65, "Zn": -0.03, "Ga": -0.07}, "spin_polarisation_at_fermi_level_percent": -43, "list_of_orders": [{"order": "parallel spins", "energy_meV_per_magnetic_atom": 0}, {"order": "spins opposed in 1/3 of the Mn–Mn pairs at 4.24 Å and 1/3 at 6.00 Å", "energy_meV_per_magnetic_atom": 30}, {"order": "spins opposed in 2/3 of the Mn–Mn pairs at 4.24 Å and none at 6.00 Å", "energy_meV_per_magnetic_atom": 83}, {"order": "spins opposed in 2/3 of the Mn–Mn pairs at 4.24 Å and 1/3 at 6.00 Å", "energy_meV_per_magnetic_atom": 125}]}, "structure": {"cell": {"a": 6.002}, "sites": [["Mn", "4a", 0, 0, 0], ["Cu", "4b", 0.5, 0.5, 0.5], ["Zn", "4c", 0.25, 0.25, 0.25], ["Ga", "4d", 0.75, 0.75, 0.75]], "relaxed_in": "r²SCAN", "starting_structure": "a calculated one from the Open Quantum Materials Database"}, "ground_state": {"method": "r²SCAN", "program": "dft", "energy_above_hull_meV_per_atom": 82}, "notes_on_the_results": {"notes": ["By their coarse meshes of k-points, the list's energies can be several meV off.", "The polarisation is averaged over about 0.1 eV, and is negative since it favours the minority spin.", "This is the lowest state found from five collinear starts. The list's distances and energies, per Mn, are from rougher runs with fewer k-points, on the structure relaxed from parallel spins. With the two compared states relaxed and with the full k-points, the best other state lies 16.9 meV per Mn higher. The best other state turns over less often than the simplest orders do, as with two layers up and two down, or unevenly, as with one spin in four. Against parallel spins, the lowest of the simplest lies at +83 meV per Mn in the rougher runs. The list leaves out further states, from +137 up.", "The best other state, which lay at +30 meV per Mn in the rougher runs, has relaxed into a structure that differs from the ground state's by a strain of up to 7.2% and shifts of up to 0.04 Å. A start with parallel spins that is relaxed from there reaches no clearly lower form."]}}